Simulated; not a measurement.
{"formula": "InTa(PO4)2(SO4)", "space_group": "Cc", "property": "point defect", "of": {"defect": "Mg on In's site"}, "method": {"name": "HSE06 supercell at one k-point, with the atoms held where r²SCAN left them after a search in PBEsol, and corrected for its size", "program": "VASP 6.6.1, with our DFT code for the band gap and the permittivities, and pydefect 0.10.1 for the correction", "known_error": "Only two deep acceptors' levels were checked, which were 0.06 and 0.13 eV deeper than measured; it binds localised holes less deeply than our study in r²SCAN, by up to 2 eV in the widest gaps."}, "notes": ["Charges from +1 to −1 were calculated, in a supercell of 102 atoms whose images lie 9.4 Å apart. There, at one mean-value k-point, away from Γ, VASP relaxed eight defect structures with PBEsol, and then, with r²SCAN, the best at each charge that the defect held. A relaxation stops, often at its first step in the second functional, once it is predicted to gain under 4 meV more in the first or 8 meV in the second, and that gain is counted. One that runs out of steps may have up to 50 meV left. The size correction (after Kumagai and Oba) uses a static permittivity of 7.8 to 9.2 by axis.", "Only the nearest neighbours are listed, so longer bonds may be left out.", "In such a compound of Ta, HSE06's gap may be too wide as well as too narrow, and the levels' depths err with it.", "The remaining notes are on the crystal's structure and ground state.", "In a wide-gap oxide of Ti, V, Nb, Ta, Mo or W, the gap in r²SCAN is typically 0 to 15% below the measured edge of absorption, by our tests."], "caution": "The crystal's structure or ground state is in some doubt; see the notes after the results.", "structure": {"cell": {"a": 14.635, "b": 8.496, "c": 9.374, "beta": 121.42}, "sites": [["In", "4a", 0.0069, 0.2463, 0.0179], ["Ta", "4a", 0.2061, 0.2586, 0.6148], ["P", "4a", 0.1078, 0.4658, 0.8152], ["P", "4a", 0.4628, 0.3917, 0.8137], ["S", "4a", 0.2503, 0.0971, 0.3188], ["O", "4a", 0.0242, 0.4351, 0.1765], ["O", "4a", 0.0646, 0.3398, 0.8747], ["O", "4a", 0.0559, 0.1979, 0.4676], ["O", "4a", 0.1796, 0.2073, 0.1891], ["O", "4a", 0.1889, 0.4276, 0.4662], ["O", "4a", 0.1786, 0.3861, 0.7544], ["O", "4a", 0.2391, 0.1082, 0.4679], ["O", "4a", 0.2198, 0.0679, 0.7569], ["O", "4a", 0.3599, 0.122, 0.363], ["O", "4a", 0.3593, 0.2899, 0.7534], ["O", "4a", 0.4443, 0.4489, 0.3622], ["O", "4a", 0.4864, 0.4011, 0.6762]], "relaxed_in": "r²SCAN", "starting_structure": "a calculated one from the Materials Project"}, "values": {"host_band_gap_eV": 5.04, "stable_charges": [0, -1], "further_charges_may_be_stable": true, "transition_levels": [{"charges": "0/-1", "above_valence_band_eV": 1.09, "below_conduction_band_eV": 3.96}]}, "ground_state": {"method": "r²SCAN", "program": "our DFT code", "energy_above_hull_meV_per_atom": 40, "magnetic_order": "none"}, "notes_on_the_results": {"notes": ["VASP then ran HSE06 on two of the defect's structures and on the perfect cell, with the atoms held. Those are the states that were stable in r²SCAN or might become so, and the hybrid hasn't tested any other charge. The valence-band top is the perfect cell's highest level, moved by r²SCAN's step from its k-point to the true top, and the gap of 5.0 eV is HSE06's by our DFT code. These values leave out spin–orbit coupling, which narrows the ground state's gap by 0.06 eV.", "As the Fermi level rises through the gap, the defect's charge goes from 0 to −1. (0/−1) lies 1.09 eV above the valence-band top and 3.96 eV below the conduction-band bottom. No positive state was found to be stable in the gap (but no starting structure put a second hole into the first one's distortion).", "Counting from the valence-band top, the study from r²SCAN's energies, in the same gap, has (0/−1) at 1.93 eV. That study's energy at a charge of 0 isn't plain r²SCAN's, whose self-interaction tends to spread a carrier. The trapped hole's energy is taken from its orbital, as calculated in the same structure without that carrier.", "At a charge of −1, it has 6 O at 1.99 to 2.11 Å, where In had 6 O at 2.08 to 2.20 Å. At a charge of 0, with one unpaired electron and 65% of the atoms' spin on one O, it has 6 O at 1.95 to 2.15 Å, where In had 6 O at 2.08 to 2.20 Å.", "With self-interaction taken out, the study in r²SCAN traps a hole 1.93 eV from the valence-band top, at a charge of 0. Methods can differ by half an eV or more on such a carrier, even on one structure.", "The remaining notes are on the crystal's structure and ground state.", "The crystal's relaxation moved far from the starting structure."]}, "run_times": {"this_property": ["Our DFT code, r²SCAN single point (34 atoms, 24 k-points): 43 s on 4 vCPUs (Intel Xeon).", "Our DFT code, HSE06 single point with band energies (34 atoms, 16 k-points, bands at 1 k-point): 4.8 min on 16 vCPUs (Intel Xeon).", "Our DFT code, r²SCAN single point with band energies (34 atoms, 36 k-points, bands at 4 k-points): 12 s on 16 vCPUs (Intel Xeon).", "Our DFT code, r²SCAN DFPT Γ-point phonons, permittivity and Born charges with their ground state (34 atoms, 24 k-points, further k-points of its own for the field's response): 6.3 min on 16 vCPUs (Intel Xeon).", "pydefect, finite-size charge corrections, 18 runs: 2 to 5 s each on 4 vCPUs, summing to 53 s.", "Its runs, timed or not, include those on the perfect crystal, and the semilocal search for the defect's structures."]}}